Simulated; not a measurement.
{"formula": "Hf2TiNi2Pd2As4", "space_group": "Pm", "property": "Bader charges", "method": {"name": "r²SCAN, with Bader's analysis of the density", "program": "our DFT code", "known_error": "In our tests on over 100 crystals, our DFT code's and VASP's mean charges of an element differed by 0.01 e in the median, and by about 0.3 e at most, in perchlorates, where our DFT code's match a calculation with all the electrons."}, "notes": ["Sites are numbered by element in the order of the structure's list, and are given only where an element's atoms differ by 0.05 e or more.", "A Bader charge is not an oxidation state: in a salt it's usually smaller, and in an alloy it also counts how the atoms share the space.", "Our own script averages the atoms' charges, and gives any maximum of the density on a bond between two like atoms of a non-metal or metalloid to those atoms.", "Electrons between the atoms, as in an electride, count as an atom's unless the density has a maximum there.", "The values leave out spin–orbit coupling."], "structure": {"cell": {"a": 6.372, "b": 3.804, "c": 7.459, "beta": 91.25}, "sites": [["Hf", "1a", 0, 0, 0], ["Hf", "1b", 0.44, 0.5, 0.499], ["Ti", "1a", 0.5048, 0, 0.8641], ["Ni", "1a", 0.1145, 0, 0.6326], ["Ni", "1b", 0.8308, 0.5, 0.7393], ["Pd", "1a", 0.6054, 0, 0.2521], ["Pd", "1b", 0.3173, 0.5, 0.1244], ["As", "1a", 0.178, 0, 0.3253], ["As", "1a", 0.7377, 0, 0.5743], ["As", "1b", 0.2116, 0.5, 0.7981], ["As", "1b", 0.7162, 0.5, 0.0421]], "relaxed_in": "r²SCAN", "starting_structure": "a calculated one from the Open Quantum Materials Database"}, "values": {"mean_charges_e": {"Hf": 1.73, "Ti": 1.41, "Ni": -0.13, "Pd": -0.48, "As": -0.91}, "charges_of_unlike_sites_e": {"Pd1": -0.42, "Pd2": -0.55, "As1": -0.67, "As2": -0.88, "As3": -1.11, "As4": -0.98}, "mean_basin_volumes_Å3": {"Hf": 13.4, "Ti": 10.6, "Ni": 13.0, "Pd": 17.8, "As": 20.4}}, "ground_state": {"method": "r²SCAN", "program": "our DFT code", "energy_above_hull_meV_per_atom": 20, "magnetic_order": "none"}, "run_times": {"this_property": ["Our DFT code, r²SCAN single point with Bader charges (11 atoms, 480 k-points): 35 s on 16 vCPUs (AMD EPYC)."]}}